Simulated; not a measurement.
{"formula": "Co(SCN)2", "space_group": "C2/m", "property": "relaxed structure and formation energy", "method": {"name": "r²SCAN+rVV10", "program": "dft", "known_error": "On layered crystals in our tests, it missed measured formation enthalpies by 0.08 eV per atom and volumes by 1.9% on average. Its competing phases and elements may have used any of our builds. Put on one zero, their energies agreed within 0.13 meV per atom in nine of ten, but about one magnetic run in fifty ended in another state."}, "notes": ["A learned potential took the relaxation's first steps, and DFT finished it. No distortion of lower symmetry was looked for, except any that an order of spins or orbitals brings, so the crystal may be unstable against one.", "The hull is built from a list of measured and predicted phases of these elements, in the same method. Most of those were relaxed by a learned potential and then loosely by DFT, which in a few left the potential's cell as it was.", "In our tests the cohesive energies of 22 transition metals missed by 0.4 eV per atom on average, and a compound carries its elements' errors in proportion.", "Our list of phases has no other structure of this formula, so none was compared.", "Its gap is called direct or indirect in the zone of the magnetic cell, which is twice as large as the crystal's primitive cell and folds its bands.", "Without a U, the gap in r²SCAN+rVV10 of a compound with moments on an open d shell can be several times too narrow.", "r²SCAN+rVV10 can choose the wrong magnetic order, or give one to a crystal that really has none."], "caution": "Some of these results are doubtful; see the notes after them.", "values": {"formation_energy_eV_per_atom": 0.13, "energy_above_hull_meV_per_atom": 360, "cohesive_energy_eV_per_atom": 5.03, "band_gap_eV": 0.32, "gap_is_direct": true, "least_direct_gap_eV": 0.32, "density_g_per_cm3": 2.77, "volume_Å3_per_atom": 14.97, "magnetic_order": "antiferromagnetic", "kind_of_order_is_decided_in_this_method": false, "net_moment_μB_per_formula_unit": 0.0, "dimensions_of_bonding": 2, "is_polar": false, "nearest_neighbours_Å": {"C–N": 1.17, "C–S": 1.64, "Co–N": 1.84}, "neighbours": {"Co": "2 N at 1.84 Å (180° apart) and 4 S at 2.46 Å [CoN₂S₄ octahedron, angles 86 to 94°]", "C": "1 N at 1.17 Å and 1 S at 1.64 Å (N–C–S 176°)", "N": "1 C at 1.17 Å and 1 Co at 1.84 Å (C–N–Co 165°)", "S": "1 C at 1.64 Å and 2 Co at 2.46 Å"}, "shortest_distances_of_other_pairs_Å": {"Co–Co": 3.59}, "lowest_mixture_of_other_formulas": [{"formula": "CoS2", "space_group": "Pa-3", "share_of_atoms": 0.429, "formation_energy_eV_per_atom": -0.504, "structure_is_from": "the Materials Project"}, {"formula": "N2", "space_group": "P4_2/mnm", "share_of_atoms": 0.286, "formation_energy_eV_per_atom": -0.047, "structure_is_from": "the Materials Project"}, {"formula": "C", "share_of_atoms": 0.286}], "energy_above_that_mixture_meV_per_atom": 360}, "measured": ["Measured at 300 K: a = 10.596 Å, b = 3.725 Å, c = 6.166 Å and β = 105.86° (Shurdha et al., Inorganic Chemistry, 2012; COD 4330304). The relaxed volume is 10.5% smaller. In the measured cell, the relaxed fractional coordinates put every atom within 0.13 Å of its measured place. One Co atom's 2 nearest N in the measured crystal lie at a mean of 2.03 Å, and in the relaxed one the same atoms lie at a mean of 1.84 Å. One C atom's nearest N in the measured crystal lies at 1.14 Å, and in the relaxed one those two lie 1.17 Å apart. Either the calculation or the measurement may be at fault, since published coordinates are often much less sure than the cell.", "The measured magnetic order is antiferromagnetic, at 1.5 K, by neutron diffraction, on a powder (Bassey et al., arXiv:2003.03448, 2020).", "The measured ordered moment of its Co atoms is 3.02 μB, at 1.5 K, by neutron diffraction, on a powder (Bassey et al., arXiv:2003.03448, 2020).", "The measured Néel temperature is 20 K, from the magnetic susceptibility, on a powder (Bassey et al., arXiv:2003.03448, 2020).", "A real order can be non-collinear, or repeat over a longer distance than any of the few arrangements that are calculated.", "An ordered moment that is measured by neutrons includes the orbital part, and in an antiferromagnet is lowered by zero-point fluctuations of the spins, while a calculated one is the spin within a sphere.", "Measured: band gap 3.2 eV (powder, diffuse reflectance).", "Measured: density 1.955 g/cm³.", "Measured: formation enthalpy 24.2 kcal/mol (298 K, thiocyanate).", "Measured: formation enthalpy 101 kJ/mol, or 0.15 eV/atom (298 K).", "Measured: volume 16.72 Å³/atom (300 K, diffraction)."], "structure": {"cell": {"a": 10.202, "b": 3.589, "c": 5.943, "beta": 105.62}, "sites": [["Co", "2a", 0, 0, 0], ["C", "4i", 0.2344, 0, 0.79], ["N", "4i", 0.1316, 0, 0.8404], ["S", "4i", 0.3847, 0, 0.7383]], "relaxed_in": "r²SCAN+rVV10", "before_relaxation": {"source": "a measured one from the Crystallography Open Database", "space_group": "C2/m", "cell": {"a": 10.596, "b": 3.725, "c": 6.166, "beta": 105.86}, "sites": [["Co", "2a", 0, 0, 0], ["C", "4i", 0.2356, 0, 0.7814], ["N", "4i", 0.1381, 0, 0.8271], ["S", "4i", 0.3815, 0, 0.7319]]}}, "notes_on_the_results": {"notes": ["Its volume ends 10% smaller than in the measured structure from which it began. The calculation leaves out thermal and zero-point expansion.", "An atom of Co has a shortest bond of 1.84 Å, against 2.03 in the starting structure. So it may have ended in a lower spin state than the real crystal's, and then the structure, moments and gap aren't the real one's.", "Through its 2 N and 4 S, Co shares edges with 2 Co. That count leaves out C.", "The strongest bonds, judged by their lengths, form layers, and the shortest contact between those is C–S at 3.54 Å.", "Without a learned potential's first steps, DFT ends in a similar structure, which isn't clearly lower.", "The formation energy is relative to ferromagnetic fcc Co (lower in r²SCAN+rVV10 than its usual form), graphite, N₂ molecules and orthorhombic S₈.", "The relaxed crystal is itself among the listed phases, and the Materials Project or the COD lists a sample in its space group.", "The magnetic order is undecided, since the lowest states are too close to rank with confidence."]}, "run_times": {"relaxation_and_ground_state": ["r²SCAN+rVV10 single point, 15 runs: from 6 s (7 atoms, 100 k-points, spin-polarised) to 27 s (28 atoms, 60 k-points, spin-polarised, light settings) on 4 vCPUs, summing to 2.7 min.", "r²SCAN+rVV10 single point, 33 runs (spin-polarised): from 6 s (14 atoms, 96 k-points, light settings) to 22 s (28 atoms, 72 k-points, light settings) on 16 vCPUs, summing to 5.8 min.", "r²SCAN+rVV10 single point (28 atoms, 60 k-points, spin-polarised, light settings): 3 s on one H100 GPU.", "r²SCAN+rVV10 relaxation, 7 runs: from 18 s (7 atoms, 192 k-points, 10 steps) to 1.9 min (14 atoms, 80 k-points, spin-polarised, 8 steps) on 4 vCPUs, summing to 4.6 min.", "r²SCAN+rVV10 relaxation, 6 runs (spin-polarised): from 7 s (7 atoms, 192 k-points, 2 steps) to 23 s (14 atoms, 240 k-points, 2 steps) on 16 vCPUs, summing to 92 s.", "r²SCAN+rVV10 relaxation, 4 runs (spin-polarised): from 3 s (7 atoms, 392 k-points, 2 steps) to 6 s (28 atoms, 120 k-points, 5 steps) on one H100 GPU, summing to 19 s.", "r²SCAN+rVV10 single point with band energies, 2 runs (14 atoms, 225 k-points, spin-polarised): 12 s (bands at 20 k-points) and 22 s (bands at 179 k-points) on 16 vCPUs (AMD EPYC).", "Together these used 2.6 vCPU-hours and 22 s of an H100."]}}